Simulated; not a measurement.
{"material": "amorphous SiO₂/largely crystalline HfO₂ with an oxide layer of 75% Li and 25% Al", "family": "dipole layers between amorphous silica and largely crystalline hafnia", "design": {"dopant": "Al", "codopant": "Li", "share": 75}, "added_cations_1e14_per_cm2": {"Al": 1.81, "Li": 5.44}, "method": "Learned potentials made this structure. NEP89 quenched the two films, and PET-MAD relaxed them, and then, with every mass set to 25 u, melted the middle of the stack at 5000 K, held it at 3200 K for 4.5 ps, cooled it to 1400 K in 9 ps and then to 100 K, and relaxed it. r²SCAN at 500 eV (PAW, Γ point, dipole correction) then relaxed it for up to 12 steps, towards 0.12 eV/Å. Atoms tagged 0 stayed where the potentials put them, and those tagged 2 moved as one body. The undoped stacks' and crystalline oxides' values were calculated beforehand in the DFT code, with the same PAW files. A threshold shift is the vacuum step of a blank, which is the same stack with a layer of HfO₂, less this stack's.", "check_against_measurements": "This method missed its check: for six elements, differences between mean shifts were 0.32 V off, where 0.25 was allowed and predicting no change gives 0.44. That supports a large change's direction, and not its size. The other quantities are unchecked. Measured with Al alone, in other stacks: +40 mV for each 10¹⁴/cm² (Suarez-Segovia et al., IEEE Electron Device Letters), and +0.12 V for 0.56 nm of its oxide (Zheng et al., IEEE Transactions on Electron Devices, 2022). No measured shift was compared for Li.", "limits": "There is no silicon channel, gate metal or fixed charge, and the layer was put at the interface by hand. The potentials have no explicit long-range electrostatics. PET-MAD's energies favour large dipoles more than r²SCAN's do, so it probably exaggerates differences between layers. The slab's free faces can set its gap. The melt's height is fixed by an assumed volume for each oxide, which the added thickness mostly repeats.", "note": "This is one small glass. Its step scatters from glass to glass by 0.6 to 1.2 V, depending on the layer, so only the mean of many is a prediction. A state's shares are as the DFT code divides it among the atoms, and another division would give other shares.", "zero_of_the_shifts": "The blank only adds HfO₂ to HfO₂, which should shift nothing, yet its vacuum step lies 0.26 ± 0.05 V from that of the stack with no layer, for an unknown cause. So the zero of these shifts is unsure by about that much, and those from the blank were mostly more negative than the measured ones.", "threshold_shift_of_all_cells_V": {"mean": -0.633, "standard_error": 0.081, "cells": 126, "mean_from_the_stack_with_no_layer": -0.372}, "r2SCAN": {"vacuum_step_hafnia_less_silica_eV": 1.353, "slab_gap_eV": 2.314, "highest_filled_state_shares": {"O": 0.95, "Si": 0.0, "Hf": 0.05, "Al": 0.0, "Li": 0.0}, "lowest_empty_state_shares": {"O": 0.55, "Si": 0.42, "Hf": 0.0, "Al": 0.0, "Li": 0.03}, "threshold_shift_V": -2.742, "largest_force_left_eV_per_angstrom": 0.103, "dopants": {"Al": {"effective_coordination_number": 4.44, "oxygen_bond_angstrom": 1.799, "share_of_its_oxygens_on_Si": 0.25, "share_of_its_oxygens_on_Hf": 0.75}, "Li": {"effective_coordination_number": 3.0, "oxygen_bond_angstrom": 1.928, "share_of_its_oxygens_on_Si": 0.56, "share_of_its_oxygens_on_Hf": 0.56}}, "Si_O_Si_bridges": 43, "oxygens_on_one_Si": 10, "O_O_bonds": 0}, "structure_from_the_learned_potentials": {"cell_angstrom": [10.5, 10.5, 28.0], "elements": "O O O Si O O Si Si O O O O O O Si O O Si Si O O O Si O O Si Si Si Si O O O Si Si O O O O O O O O O Si O Si O O O O O O Si Si Si O Si O Si O Si O O Si O Si Si O O O O O O O Hf O O O Hf O O O Hf O O O O Hf Hf Hf O Hf Hf Hf O Hf Hf O Hf O Hf Hf O O O Hf Hf O O O O O Hf O O O Hf O O O Hf Hf O Hf O Hf Hf O O O O O O O O O Hf O O O O O O O Al Li Li O O O Li Li Li Al O O Li O", "tags": "00101011101100111000011000001111010101111000110011001100011111110000110021212221121112122211212111211121221221111212221222212111111222112222121211111111111111", "positions_angstrom": [[1.993, 1.491, 9.003], [4.124, 2.274, 7.606], [10.082, 1.413, 12.093], [9.264, 4.665, 6.082], [9.569, 9.184, 11.725], [5.684, 2.677, 5.575], [5.24, 0.272, 9.454], [4.242, 5.048, 12.401], [1.295, 8.284, 13.027], [8.797, 4.752, 7.636], [6.961, 9.593, 11.842], [1.013, 5.66, 9.623], [2.145, 7.383, 8.066], [10.11, 0.345, 8.758], [6.887, 4.534, 11.174], [7.969, 8.067, 13.676], [2.791, 3.673, 9.964], [0.971, 0.713, 7.996], [4.201, 2.12, 6.0], [4.209, 0.537, 5.638], [8.827, 8.846, 6.092], [4.141, 3.401, 12.301], [8.286, 0.944, 8.936], [0.707, 1.694, 6.713], [6.186, 9.282, 6.071], [2.077, 8.446, 6.834], [9.853, 7.606, 6.401], [4.667, 9.713, 6.459], [5.043, 2.286, 11.54], [4.618, 9.163, 13.262], [8.408, 4.661, 11.719], [6.976, 4.756, 9.538], [0.854, 7.152, 9.031], [9.809, 5.213, 12.356], [7.365, 2.613, 7.706], [5.693, 5.462, 11.7], [4.688, 10.034, 8.048], [4.809, 9.714, 10.6], [10.001, 6.681, 11.819], [0.893, 8.203, 10.281], [5.303, 1.025, 12.513], [10.065, 7.369, 8.028], [2.804, 2.816, 5.427], [7.881, 3.848, 8.623], [4.511, 1.69, 10.067], [9.53, 1.387, 13.594], [1.689, 9.894, 7.438], [1.978, 3.761, 7.704], [0.548, 4.291, 11.703], [9.133, 5.486, 16.436], [3.549, 8.567, 6.158], [7.71, 10.076, 8.095], [5.398, 9.912, 12.121], [1.839, 4.777, 10.699], [2.926, 2.761, 8.573], [8.186, 3.61, 5.409], [1.425, 3.113, 6.319], [6.807, 0.864, 9.72], [8.271, 9.288, 12.714], [7.696, 7.918, 17.332], [10.075, 6.166, 15.306], [9.601, 5.214, 13.98], [6.489, 2.997, 11.369], [0.305, 8.085, 11.832], [9.304, 6.249, 5.665], [7.235, 2.443, 6.083], [7.643, 9.903, 6.484], [7.726, 0.898, 5.793], [8.761, 2.561, 9.449], [2.914, 5.609, 11.596], [0.268, 4.088, 5.748], [0.856, 7.983, 5.85], [8.333, 4.661, 22.539], [9.529, 8.094, 19.006], [1.789, 2.908, 22.163], [0.07, 1.369, 14.789], [8.331, 1.162, 22.534], [0.318, 9.91, 20.777], [9.704, 8.159, 21.064], [4.128, 1.037, 18.828], [8.516, 0.042, 13.745], [0.316, 2.911, 20.776], [7.707, 8.859, 15.542], [1.343, 10.032, 16.509], [9.559, 4.638, 18.961], [3.04, 9.916, 20.58], [6.412, 2.566, 15.763], [1.79, 9.909, 22.165], [1.79, 6.408, 22.158], [7.04, 6.409, 22.166], [4.145, 5.777, 16.666], [2.627, 2.762, 18.397], [4.456, 8.161, 21.061], [2.873, 9.854, 18.271], [3.084, 8.161, 22.531], [8.4, 9.766, 18.435], [8.522, 6.378, 18.358], [6.196, 10.324, 15.33], [7.036, 2.908, 22.163], [3.267, 8.076, 15.067], [8.22, 3.034, 18.551], [7.952, 3.77, 15.334], [0.641, 1.16, 22.591], [3.998, 2.8, 16.904], [3.084, 4.658, 22.529], [9.704, 1.159, 21.064], [0.163, 1.18, 16.816], [5.893, 8.163, 22.591], [5.566, 2.908, 20.773], [1.577, 0.988, 18.522], [9.01, 2.799, 16.713], [9.321, 1.184, 18.813], [5.479, 1.038, 17.085], [3.042, 6.411, 20.575], [4.203, 5.725, 13.82], [5.568, 6.411, 20.777], [4.451, 1.158, 21.063], [0.643, 4.662, 22.589], [8.411, 2.602, 13.797], [8.292, 9.91, 20.58], [7.039, 9.909, 22.163], [9.702, 4.66, 21.064], [8.334, 8.159, 22.537], [5.452, 4.186, 17.245], [0.643, 8.157, 22.59], [3.18, 6.37, 18.426], [1.459, 8.209, 15.744], [6.359, 2.532, 18.263], [6.391, 5.106, 15.496], [1.233, 2.881, 16.876], [7.15, 4.914, 18.173], [8.29, 6.409, 20.581], [0.318, 6.409, 20.769], [5.892, 4.659, 22.588], [6.601, 10.332, 18.126], [1.96, 4.786, 18.333], [4.455, 4.659, 21.059], [5.89, 1.159, 22.59], [3.037, 2.905, 20.576], [3.082, 1.161, 22.539], [4.449, 4.676, 18.965], [8.288, 2.913, 20.579], [4.089, 8.204, 18.975], [5.57, 9.91, 20.77], [5.071, 6.308, 15.241], [0.082, 0.147, 10.909], [2.287, 4.526, 16.1], [1.148, 6.005, 15.556], [1.952, 7.836, 17.653], [8.984, 10.205, 16.571], [9.744, 2.829, 11.097], [6.738, 1.294, 14.266], [0.309, 4.413, 17.544], [4.698, 9.179, 15.148], [4.037, 10.111, 16.616], [9.872, 7.772, 15.364], [3.114, 7.891, 13.208], [5.851, 7.842, 15.397]]}, "structure_after_r2SCAN": {"cell_angstrom": [10.5, 10.5, 28.0], "elements": "O O O Si O O Si Si O O O O O O Si O O Si Si O O O Si O O Si Si Si Si O O O Si Si O O O O O O O O O Si O Si O O O O O O Si Si Si O Si O Si O Si O O Si O Si Si O O O O O O O Hf O O O Hf O O O Hf O O O O Hf Hf Hf O Hf Hf Hf O Hf Hf O Hf O Hf Hf O O O Hf Hf O O O O O Hf O O O Hf O O O Hf Hf O Hf O Hf Hf O O O O O O O O O Hf O O O O O O O Al Li Li O O O Li Li Li Al O O Li O", "tags": "00101011101100111000011000001111010101111000110011001100011111110000110021212221121112122211212111211121221221111212221222212111111222112222121211111111111111", "positions_angstrom": [[1.993, 1.491, 9.003], [4.124, 2.274, 7.606], [10.232, 1.301, 12.078], [9.264, 4.665, 6.082], [9.646, 9.077, 11.781], [5.684, 2.677, 5.575], [5.307, 0.143, 9.497], [4.278, 4.777, 12.454], [1.376, 8.008, 12.975], [8.797, 4.752, 7.636], [7.017, 9.239, 11.87], [1.122, 5.666, 9.616], [2.145, 7.383, 8.066], [10.11, 0.345, 8.758], [6.932, 4.379, 11.228], [8.24, 7.891, 13.745], [2.898, 3.672, 9.926], [0.971, 0.713, 7.996], [4.201, 2.12, 6.0], [4.209, 0.537, 5.638], [8.827, 8.846, 6.092], [4.159, 3.15, 12.252], [8.339, 0.884, 9.0], [0.707, 1.694, 6.713], [6.186, 9.282, 6.071], [2.077, 8.446, 6.834], [9.853, 7.606, 6.401], [4.667, 9.713, 6.459], [5.134, 2.068, 11.562], [4.698, 8.897, 13.266], [8.474, 4.49, 11.705], [6.984, 4.697, 9.592], [0.854, 7.152, 9.031], [9.88, 5.081, 12.301], [7.365, 2.613, 7.706], [5.719, 5.267, 11.777], [4.688, 10.034, 8.048], [4.903, 9.519, 10.586], [9.994, 6.543, 11.696], [0.888, 8.192, 10.269], [5.411, 0.779, 12.49], [10.065, 7.369, 8.028], [2.804, 2.816, 5.427], [7.881, 3.848, 8.623], [4.572, 1.529, 10.084], [9.675, 1.194, 13.581], [1.689, 9.894, 7.438], [1.978, 3.761, 7.704], [0.61, 4.181, 11.596], [9.446, 4.874, 16.45], [3.549, 8.567, 6.158], [7.71, 10.076, 8.095], [5.481, 9.66, 12.129], [1.91, 4.735, 10.688], [2.926, 2.761, 8.573], [8.186, 3.61, 5.409], [1.425, 3.113, 6.319], [6.883, 0.735, 9.81], [8.346, 9.135, 12.774], [7.9, 7.207, 17.376], [10.329, 5.652, 15.327], [9.81, 5.005, 13.894], [6.555, 2.833, 11.392], [0.325, 7.931, 11.829], [9.304, 6.249, 5.665], [7.235, 2.443, 6.083], [7.643, 9.903, 6.484], [7.726, 0.898, 5.793], [8.776, 2.527, 9.432], [2.99, 5.462, 11.664], [0.268, 4.088, 5.748], [0.856, 7.983, 5.85], [8.546, 3.949, 22.593], [9.749, 7.389, 19.037], [2.002, 2.196, 22.217], [0.198, 0.876, 14.757], [8.544, 0.45, 22.589], [0.53, 9.197, 20.832], [9.917, 7.446, 21.119], [4.354, 0.348, 18.907], [8.482, 0.013, 13.608], [0.528, 2.198, 20.83], [7.827, 8.299, 15.675], [1.506, 9.467, 16.457], [9.737, 3.94, 19.014], [3.253, 9.204, 20.634], [6.61, 2.041, 15.882], [2.003, 9.197, 22.22], [2.003, 5.696, 22.213], [7.253, 5.697, 22.221], [4.299, 5.173, 16.729], [2.813, 2.086, 18.46], [4.669, 7.449, 21.116], [3.106, 9.196, 18.375], [3.297, 7.449, 22.586], [8.636, 9.093, 18.501], [8.741, 5.691, 18.421], [6.359, 9.805, 15.368], [7.25, 2.196, 22.218], [3.421, 7.596, 15.009], [8.412, 2.313, 18.605], [8.116, 3.338, 15.552], [0.854, 0.448, 22.646], [4.187, 2.121, 16.975], [3.297, 3.946, 22.584], [9.916, 0.447, 21.118], [0.337, 0.581, 16.784], [6.106, 7.451, 22.646], [5.779, 2.196, 20.828], [1.789, 0.32, 18.554], [9.221, 2.15, 16.781], [9.525, 0.481, 18.866], [5.683, 0.411, 17.176], [3.255, 5.699, 20.63], [4.256, 5.237, 13.938], [5.781, 5.699, 20.831], [4.664, 0.446, 21.118], [0.856, 3.95, 22.643], [8.705, 2.492, 13.887], [8.504, 9.198, 20.635], [7.252, 9.197, 22.218], [9.915, 3.948, 21.118], [8.547, 7.447, 22.591], [5.598, 3.55, 17.266], [0.856, 7.444, 22.644], [3.356, 5.71, 18.504], [1.668, 7.638, 15.826], [6.533, 1.871, 18.362], [6.504, 4.582, 15.487], [1.451, 2.24, 16.904], [7.444, 4.162, 17.952], [8.503, 5.697, 20.635], [0.531, 5.697, 20.824], [6.105, 3.947, 22.643], [6.837, 9.611, 18.107], [2.142, 4.119, 18.388], [4.668, 3.947, 21.114], [6.103, 0.447, 22.644], [3.25, 2.193, 20.631], [3.296, 0.449, 22.594], [4.672, 4.028, 19.006], [8.501, 2.201, 20.634], [4.312, 7.507, 19.033], [5.783, 9.198, 20.825], [5.186, 5.777, 15.316], [0.235, -0.015, 10.99], [2.44, 3.909, 16.148], [1.397, 5.439, 15.54], [2.18, 7.246, 17.713], [9.144, 9.597, 16.6], [9.784, 2.707, 11.111], [6.902, 0.86, 14.416], [0.474, 3.707, 17.596], [4.848, 8.684, 15.151], [4.225, 9.489, 16.69], [10.089, 7.234, 15.476], [3.171, 7.715, 13.171], [5.983, 7.314, 15.372]]}, "run_times": ["melt and quench of 2 cells with the learned potential PET-MAD, 64 runs (158 atoms): 1,994 to 8,509 s each on 4 vCPUs (AMD EPYC, Intel Xeon).", "r²SCAN relaxation, 126 runs (158 atoms): 89 to 1,089 s each on 16 vCPUs (AMD EPYC, Intel Xeon).", "HSE06 single point, 4 runs (158 atoms): 384 to 628 s each on 16 vCPUs (AMD EPYC, Intel Xeon)."]}